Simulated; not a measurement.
{"formula": "FeV2O4", "space_group": "Fd-3m", "property": "relaxed structure and ground state", "method": {"name": "PBEsol", "program": "dft", "in_general": "The crystal is relaxed with density functional theory in a plane-wave PAW code, using PBEsol, a GGA functional, with spin. DFT starts from a learned potential's guess (PET-MAD or PET-OMat) where that lies near the starting structure, and from the starting structure too where the guess goes far. A few collinear magnetic orders are tried wherever a moment survives, and the relaxation keeps the starting symmetry unless such an order lowers it. All this is at 0 K, for perfectly ordered crystals, without zero-point energy, spin–orbit coupling, a Hubbard U or long-range dispersion forces.", "caveats": ["The ground state's runs didn't search the filling of the open d or f shell, so a state of lower energy, perhaps with a gap, may have been missed."]}, "structure": {"origin_choice": 2, "cell": {"a": 8.288}, "sites": [["Fe", "8a", 0.125, 0.125, 0.125], ["V", "16d", 0.5, 0.5, 0.5], ["O", "32e", 0.2585, 0.2585, 0.2585]], "relaxed_in": "PBEsol", "starting_structure": "a measured one from the Crystallography Open Database", "before_relaxation": {"space_group": "Fd-3m", "origin_choice": 2, "cell": {"a": 8.453}, "sites": [["Fe", "8a", 0.125, 0.125, 0.125], ["V", "16d", 0.5, 0.5, 0.5], ["O", "32e", 0.261, 0.261, 0.261]]}}, "values": {"volume_Å3_per_atom": 10.17, "density_g_per_cm3": 5.17, "formation_energy_eV_per_atom": -1.947, "band_gap_eV": 0.0, "magnetic_order": "ferrimagnetic", "net_spin_moment_μB_per_formula_unit": 0.05, "largest_atomic_spin_moment_μB": 2.99}, "measured": ["Measured at an unlisted temperature: a = 8.453 Å (Reuter et al., Zeitschrift für anorganische und allgemeine Chemie, 1969; COD 9012329). The relaxed volume is 5.7% smaller. In the measured cell, the relaxed fractional coordinates put every atom within 0.04 Å of its measured place."], "notes_on_the_results": {"notes": ["Relaxed FeV₂O₄: space group Fd-3m, 14 atoms in the primitive cell, 10.17 Å³ per atom, 5.17 g/cm³", "Neighbours: Fe has 4 O at 1.92 Å [FeO₄ tetrahedron]. V has 6 O at 2.00 Å [VO₆ octahedron, angles 86 to 94°]. O has 1 Fe at 1.92 Å and 3 V at 2.00 Å. The shortest V–V distance is 2.93 Å, Fe–V 3.44 Å and Fe–Fe 3.59 Å.", "Formation energy: −1.947 eV per atom, from hcp Fe (space group P6_3/mmc, antiferromagnetic in PBEsol, unlike the real metal; PBEsol puts this form 37 meV per atom lower than bcc Fe), bcc V (space group Im-3m) and O₂ molecules.", "Magnetism: undecided, since the lowest states are too close to rank with confidence. One has a net moment of 2.4 μB per formula unit, and the results here are for another, which is ferrimagnetic, with a net moment of 0.05 μB per formula unit (μ₀M = 0.008 T). Spins are parallel out to 2.93 Å, and opposed in all of the Fe–V pairs at 3.44 Å and in none of the Fe–Fe pairs at 3.59 Å. The moments within atomic spheres, whose radii are about 0.4 of each atom's shortest bond and so grow with it, are Fe 2.99, V −1.40, O 0.06 μB.", "This is the lowest state found from 25 collinear starts. On the structure relaxed from parallel spins, rougher runs with fewer k-points give the states these energies in meV per Fe or V atom, by the share of pairs that are opposed: this order (none of V–V at 2.93 Å, all of Fe–V at 3.44 Å and none of Fe–Fe at 3.59 Å), 0; half of V–V at 2.93 Å, 3/4 of Fe–V at 3.44 Å and none of Fe–Fe at 3.59 Å, +7.7; 2/3 of V–V at 2.93 Å, half of Fe–V at 3.44 Å and all of Fe–Fe at 3.59 Å, +29. Some spins of a parallel start turned over by themselves, so there is no relaxed parallel state to compare with. The list leaves out further states, from +41 up.", "Band gap (PBEsol): none, so it is a metal. The density of states at the Fermi level, averaged over about 0.1 eV, is 0.94 per eV per atom. Its spin polarisation is 91%, in favour of the minority spin. It isn't a half-metal: the majority spin has a gap of 1.24 eV, but the Fermi level lies 0.14 eV above it."]}, "run_times": {"this_calculation": ["PBEsol single point, 27 runs: from 3 s (14 atoms, 5×5×5 k-mesh, light settings) to 17 s (14 atoms, 9×9×9 k-mesh, spin-polarised) on 4 vCPUs, summing to 3.9 min.", "PBEsol single point, 3 runs (spin-polarised): from 8 s (28 atoms, 64 k-points, light settings) to 22 s (14 atoms, 600 k-points) on 16 vCPUs (AMD EPYC), summing to 46 s.", "PBEsol relaxation (14 atoms, 6×6×6 k-mesh, spin-polarised, 8 steps): 2.0 min on 4 vCPUs (AMD EPYC).", "PBEsol relaxation, 2 runs (14 atoms, 7×7×7 k-mesh, spin-polarised): 8 s (5 steps) and 21 s (7 steps) on 16 vCPUs (AMD EPYC).", "PBEsol single point with band energies (14 atoms, 9×9×9 k-mesh, bands at 68 k-points, spin-polarised): 8 s on 16 vCPUs (AMD EPYC).", "PBEsol single point with band energies (14 atoms, 9×9×9 k-mesh, bands at 2 k-points, spin-polarised): 16 s on 4 vCPUs (Intel Xeon).", "Together these used 47 vCPU-minutes."]}}